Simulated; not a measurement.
{"formula": "Rb2UPu2S6", "space_group": "C2/m", "property": "relaxed structure and formation energy", "method": {"name": "r²SCAN+rVV10", "program": "dft", "known_error": "On compounds of Pa to Cm in our tests, with or without rVV10, it missed over 50 measured formation enthalpies by 0.07 to 0.08 eV per atom and 147 volumes by 2.2% on average."}, "notes": ["A learned potential took the relaxation's first steps, and DFT finished it. No distortion of lower symmetry was looked for, except any that an order of spins or orbitals brings, so the crystal may be unstable against one.", "The hull is built from a list of measured and predicted phases of these elements, in the same method. Most of those were relaxed by a learned potential and then loosely by DFT, which in a few left the potential's cell as it was.", "In our tests the cohesive energies of Th to Cm missed by up to 1 eV per atom.", "The density takes Pu's mass number as 244.", "A label such as S1 counts that element's sites, in the structure's order.", "The formation energy is relative to bcc Rb, α-U, distorted δ-Pu (not its usual form, antiferromagnetic in r²SCAN+rVV10, unlike the real metal) and orthorhombic S₈.", "Our list of phases has no other structure of this formula, so none was compared.", "A partly filled 5f shell has several states in r²SCAN, and a calculation can end in one that is up to 0.1 eV per atom above the lowest, with another gap and another ranking of the magnetic orders.", "The moments on uranium and plutonium are the spins alone, without the orbital moment, which opposes the spin and is usually as large or larger. The real moments on uranium and plutonium, and their order, may be quite different, or they may vanish. With five 5f electrons plutonium's real moment is about 1 μB at most, and with six it is zero, so a larger spin here doesn't mean a larger real moment.", "Uranium and plutonium have no stable isotopes, so this crystal is radioactive.", "r²SCAN+rVV10 can choose the wrong magnetic order, or give one to a crystal that really has none."], "caution": "Some of these results are doubtful; see the notes after them.", "structure": {"cell": {"a": 7.073, "b": 12.369, "c": 8.049, "beta": 107.3}, "sites": [["Rb", "4g", 0, 0.1686, 0], ["U", "2c", 0, 0, 0.5], ["Pu", "4h", 0, 0.3333, 0.5], ["S", "4i", 0.2593, 0, 0.3119], ["S", "8j", 0.2256, 0.1642, 0.6887]], "relaxed_in": "r²SCAN+rVV10", "before_relaxation": {"source": "a calculated one from the Alexandria database", "space_group": "C2/m", "cell": {"a": 7.056, "b": 12.174, "c": 8.173, "beta": 106.9}, "sites": [["Rb", "4g", 0, 0.1688, 0], ["U", "2c", 0, 0, 0.5], ["Pu", "4h", 0, 0.3341, 0.5], ["S", "4i", 0.2599, 0, 0.3159], ["S", "8j", 0.2233, 0.1631, 0.6837]]}}, "values": {"formation_energy_eV_per_atom": -1.905, "energy_above_hull_meV_per_atom": 15, "cohesive_energy_eV_per_atom": 4.95, "band_gap_eV": 0.64, "gap_is_direct": true, "least_direct_gap_eV": 0.64, "density_g_per_cm3": 5.38, "volume_Å3_per_atom": 30.56, "magnetic_order": "antiferromagnetic", "kind_of_order_is_decided_in_this_method": true, "net_moment_μB_per_formula_unit": 0.0, "dimensions_of_bonding": 3, "is_polar": false, "nearest_neighbours_Å": {"U–S": 2.7, "Pu–S": 2.79, "Rb–S": 3.35}, "neighbours": {"Rb": "6 S (2 at 3.35, 2 at 3.36 and 2 at 3.38 Å)", "U": "6 S (2 at 2.70 and 4 at 2.75 Å) [US₆ octahedron, angles 85 to 95°]", "Pu": "6 S (2 at 2.79, 2 at 2.80 and 2 at 2.81 Å) [PuS₆ octahedron, angles 83 to 96°]", "S1": "1 U at 2.70 Å, 2 Pu at 2.81 Å and 2 Rb at 3.36 Å", "S2": "1 U at 2.75 Å, 2 Pu at 2.79 and 2.80 Å and 2 Rb at 3.35 and 3.38 Å"}, "lowest_mixture_of_other_formulas": [{"formula": "RbPuS2", "space_group": "R-3m", "share_of_atoms": 0.485, "formation_energy_eV_per_atom": -1.953, "structure_is_by_analogy": true}, {"formula": "Rb2U2S5", "space_group": "Cmce", "share_of_atoms": 0.273, "formation_energy_eV_per_atom": -1.749, "structure_is_from": "Alexandria"}, {"formula": "UPu2S5", "space_group": "Pnma", "share_of_atoms": 0.242, "formation_energy_eV_per_atom": -2.047, "structure_is_from": "the Materials Project"}], "energy_above_that_mixture_meV_per_atom": 15}, "notes_on_the_results": {"notes": ["Through its 6 S, U shares edges with 6 Pu. Through its 6 S, Pu shares edges with 3 U and 3 Pu. That count leaves out Rb.", "The relaxed crystal is itself among the listed phases, one from Alexandria.", "Relaxing the crystal in its magnetic order failed or led to another order, so its structure is not its own minimum.", "Its gap is called direct or indirect in the zone of the magnetic cell, which is twice as large as the crystal's primitive cell and folds its bands. r²SCAN puts the filled 5f levels of uranium and plutonium too high and the empty ones too low, so the real gap may be much wider than r²SCAN's.", "Its bands and formation energy have no values with spin–orbit coupling, since the further runs for that didn't find the crystal's gap again, even without the coupling. In r²SCAN+rVV10 their gaps are 0.30 eV with it and 0.34 eV without it, on their own k-mesh."]}, "run_times": {"relaxation_and_ground_state": ["The learned potential PET-OMat, first guess at the structure, which DFT may not use (11 atoms): 12 s on 4 vCPUs (Intel Xeon).", "r²SCAN+rVV10 single point, 6 runs (11 atoms, spin-polarised): from 91 s to 3.7 min (both of those: 40 k-points, light settings) on 4 vCPUs (AMD EPYC), summing to 15 min.", "r²SCAN+rVV10 single point, 17 runs (spin-polarised): from 58 s (22 atoms, 18 k-points, light settings) to 75 min (22 atoms, 80 k-points) on 16 vCPUs (AMD EPYC), summing to 2.3 h.", "r²SCAN+rVV10 relaxation, 4 runs (spin-polarised): from 2.3 min (11 atoms, 4×4×4 k-mesh, 2 steps) to 5.1 min (22 atoms, 54 k-points, 5 steps) on 16 vCPUs (AMD EPYC), summing to 16 min.", "r²SCAN+rVV10 relaxation, 2 runs (22 atoms, spin-polarised, 5 steps): 12 min (75 k-points) and 12 min (30 k-points) on 32 vCPUs (AMD EPYC).", "r²SCAN+rVV10 single point, with its SCF unconverged (22 atoms, 18 k-points, spin-polarised, light settings): 2.0 min on 16 vCPUs (AMD EPYC).", "r²SCAN+rVV10 single point with band energies, 4 runs (22 atoms, spin-polarised): from 2.8 min to 4.2 min (both of those: 75 k-points, bands at 80 k-points) on 16 vCPUs (AMD EPYC), summing to 15 min.", "r²SCAN+rVV10 single point with band energies, 2 runs (22 atoms, 75 k-points, spin-polarised): 5.2 min (bands at 47 k-points) and 5.3 min (bands at 80 k-points) on 32 vCPUs (AMD EPYC).", "r²SCAN+rVV10+SOC single point with band energies, 2 runs (22 atoms, 24 k-points): 30 min (bands at 11 k-points) and 67 min (with a search for the band edges over many further k-points) on 16 vCPUs (AMD EPYC).", "Together these used 91 vCPU-hours."]}}